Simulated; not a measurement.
{"formula": "NaCd2Cl5", "space_group": "Cmcm", "property": "band gap", "method": {"name": "HSE06, without phonons or spin–orbit coupling, but for the values that name the coupling", "program": "dft"}, "notes": ["HSE06's band edges were sought on its k-mesh, at points where the ground state's bands lie at or near their edges, and where its own levels pointed to a narrower gap. So a place that symmetry doesn't fix is usually taken from those bands, and is only rough.", "Coordinates of k are in the reciprocal axes of the conventional cell."], "values": {"band_gap_eV": 4.11, "gap_type": "indirect", "valence_top_at": "near k = (0.56, 0, 0)", "conduction_bottom_at": "Γ", "least_direct_gap_eV": 4.21, "least_direct_gap_at": "Γ", "band_gap_with_spin_orbit_eV": 4.1}, "structure": {"cell": {"a": 5.269, "b": 12.614, "c": 12.892}, "sites": [["Na", "4c", 0, 0.2205, 0.25], ["Cd", "8f", 0, 0.1393, 0.5585], ["Cl", "4c", 0, 0.7799, 0.25], ["Cl", "8f", 0, 0.0519, 0.1213], ["Cl", "8f", 0, 0.3242, 0.0512]], "relaxed_in": "r²SCAN+rVV10", "starting_structure": "a calculated one from the Alexandria database"}, "ground_state": {"method": "r²SCAN+rVV10", "program": "dft", "energy_above_hull_meV_per_atom": 60, "band_gap_eV": 3.36, "magnetic_order": "none"}, "notes_on_the_results": {"notes": ["The gap with spin–orbit coupling is HSE06's, less the 0.01 eV that the coupling takes from the gap in r²SCAN on this structure."], "on_the_method": {"known_error": "In our tests on ten ionic halides to which it gave 4 to 6 eV, HSE06 was 1.1 to 2.6 eV narrower than the measured band gap."}}, "run_times": {"this_property": ["HSE06 single point with band energies (16 atoms, 12 k-points, bands at 4 k-points): 24 s on 16 vCPUs (Intel Xeon).", "r²SCAN single point, 2 runs (16 atoms): 13 s (24 k-points) and 24 s (80 k-points) on 4 vCPUs (Intel Xeon).", "r²SCAN single point with band energies (16 atoms, 24 k-points, bands at 50 k-points): 14 s on 16 vCPUs (Intel Xeon).", "r²SCAN single point with band energies (16 atoms, 24 k-points, bands at 11 k-points): 17 s on 4 vCPUs (Intel Xeon).", "r²SCAN+SOC single point with band energies (16 atoms, 24 k-points, with a search for the band edges over many further k-points): 23 s on 16 vCPUs (Intel Xeon).", "Together these used 20 vCPU-minutes.", "Of these, the runs added for a study of the band edges with spin–orbit coupling (methods run: r²SCAN, r²SCAN+SOC) used 13 vCPU-minutes.", "A calculation may also rest on runs that weren't added for it."]}}